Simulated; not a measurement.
{"formula": "As4S3", "space_group": "Pnma", "property": "relaxed structure and ground state", "method": {"name": "r²SCANh", "program": "dft", "in_general": "The crystal is relaxed with density functional theory in a plane-wave PAW code, using r²SCANh, a hybrid of r²SCAN with a tenth of exact exchange, with spin. DFT starts from a learned potential's guess (PET-MAD or PET-OMat) where that lies near the starting structure, and from the starting structure too where the guess goes far. A few collinear magnetic orders are tried wherever a moment survives, and the relaxation keeps the starting symmetry unless such an order lowers it. All this is at 0 K, for perfectly ordered crystals, without zero-point energy, spin–orbit coupling, a Hubbard U or long-range dispersion forces. Here r²SCAN relaxes each crystal first and searches its magnetic orders. r²SCANh then relaxes it again on a coarser k-mesh, and its energy is corrected to the usual mesh by the change that r²SCAN shows between the two. That leaves an error of about 2 meV per atom in an insulator, and up to 20 in a metal. Where both functionals give a crystal no moments and a gap of over 0.15 eV, and r²SCAN shows that the coarser mesh displaces its structure, that is corrected in the same way.", "caveats": ["Another known form has the same space group, so a measurement may be of that."]}, "structure": {"cell": {"a": 9.427, "b": 8.251, "c": 10.552}, "sites": [["As", "4c", 0.0092, 0.25, 0.0748], ["As", "4c", 0.1613, 0.25, 0.554], ["As", "8d", 0.1548, 0.5994, 0.7847], ["S", "4c", 0.3916, 0.25, 0.6064], ["S", "8d", 0.1666, 0.0461, 0.4141]], "relaxed_in": "r²SCANh", "starting_structure": "a measured one from the Crystallography Open Database", "before_relaxation": {"space_group": "Pnma", "cell": {"a": 9.12, "b": 7.99, "c": 10.1}, "sites": [["As", "4c", 0.0188, 0.25, 0.0697], ["As", "4c", 0.1575, 0.25, 0.5587], ["As", "8d", 0.1466, 0.5966, 0.7838], ["S", "4c", 0.3921, 0.25, 0.617], ["S", "8d", 0.1674, 0.0402, 0.4149]]}}, "values": {"volume_Å3_per_atom": 29.31, "density_g_per_cm3": 3.2, "formation_energy_eV_per_atom": -0.141, "band_gap_eV": 2.97, "least_direct_gap_eV": 2.97, "magnetic_order": "none"}, "measured": ["Measured at an unlisted temperature: a = 9.120 Å, b = 7.990 Å and c = 10.100 Å (Journal of the Chemical Society A: Inorganic, Physical, Theoretical, page 1800, 1970; COD 9012835). The relaxed volume is 11.5% larger. In the measured cell, the relaxed fractional coordinates put every atom within 0.11 Å of its measured place."], "notes_on_the_results": {"notes": ["Relaxed As₄S₃: space group Pnma, 28 atoms in the primitive cell, 29.31 Å³ per atom, 3.20 g/cm³", "Neighbours: As1 has 1 S at 2.21 Å and 2 As at 2.48 Å. As2 has 3 S at 2.24 Å [AsS₃ trigonal pyramid]. As3 has 1 S at 2.21 Å and 2 As at 2.48 and 2.49 Å. S1 has 2 As at 2.21 and 2.24 Å (106° apart). S2 has 2 As at 2.21 and 2.24 Å (106° apart).", "The strongest bonds, judged by their lengths, form separate As₄S₃ groups, and the shortest contact between those is S–S at 3.71 Å.", "DFT ends in this structure both from the starting structure and from a learned potential's guess. Those two relaxations were in r²SCAN, from whose result r²SCANh went on.", "Formation energy: −0.141 eV per atom, from grey As (space group R-3m) and orthorhombic S₈ (space group Fddd).", "Magnetism: no moments.", "r²SCAN had relaxed the crystal to 29.19 Å³ per atom.", "Band gap (r²SCANh): 2.97 eV, direct, at Γ. On this structure r²SCAN's gap is 2.40 eV, and direct."]}, "run_times": {"this_calculation": ["r²SCAN single point, 3 runs (28 atoms): from 11 s to 12 s (both of those: 3×3×3 k-mesh, spin-polarised) on 16 vCPUs (AMD EPYC), summing to 34 s.", "r²SCAN single point (28 atoms, 8 k-points): 18 s on 4 vCPUs (Intel Xeon).", "r²SCAN relaxation, 3 runs (28 atoms): from 13 s (12 k-points, 8 steps) to 17 s (54 k-points, 2 steps) on 16 vCPUs, summing to 47 s.", "r²SCANh relaxation (28 atoms, 8 k-points, 7 steps): 88 s on 32 vCPUs (AMD EPYC).", "r²SCAN single point with band energies, 2 runs (28 atoms, 3×3×3 k-mesh): 11 s (bands at 4 k-points) and 17 s (bands at 47 k-points) on 16 vCPUs.", "r²SCANh single point with band energies (28 atoms, 12 k-points, bands at 1 k-point): 23 s on 32 vCPUs (AMD EPYC).", "Together these used 89 vCPU-minutes."]}}